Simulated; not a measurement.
{"material": "amorphous SiO₂/largely crystalline HfO₂ with an oxide layer of 75% Nd and 25% Sr", "family": "dipole layers between amorphous silica and largely crystalline hafnia", "design": {"dopant": "Nd", "codopant": "Sr", "share": 25}, "added_cations_1e14_per_cm2": {"Nd": 5.44, "Sr": 1.81}, "method": "Learned potentials made this structure. NEP89 quenched the two films, and PET-MAD relaxed them, and then, with every mass set to 25 u, melted the middle of the stack at 5000 K, held it at 3200 K for 4.5 ps, cooled it to 1400 K in 9 ps and then to 100 K, and relaxed it. r²SCAN in our DFT code at 500 eV (PAW, Γ point, dipole correction) then relaxed it for up to 12 steps, towards 0.12 eV/Å. Atoms tagged 0 stayed where the potentials put them, and those tagged 2 moved as one body. The undoped stacks' and crystalline oxides' values were calculated beforehand in our DFT code, with the same PAW files. A threshold shift is the vacuum step of a blank, which is the same stack with a layer of HfO₂, less this stack's. The learned potential is poor for open 4f shells, so it melted La in place of Nd, and only the DFT relaxation tells the two apart. There Nd is trivalent, with its 4f electrons held in the core, so their levels are left out of the gap.", "check_against_measurements": "This method missed its check: for six elements, differences between mean shifts were 0.32 V off, where 0.25 was allowed and predicting no change gives 0.44. That supports a large change's direction, and not its size. The other quantities are unchecked. No measured shift was compared for Nd. Measured with Sr alone, in other stacks: the most negative of five caps of unknown dose (Kirsch et al., Applied Physics Letters, 2008), whose shifts were 0.25 to 0.6 V in size (Sivasubramani et al., VLSI Symposium 2007).", "limits": "There is no silicon channel, gate metal or fixed charge, and the layer was put at the interface by hand. The potentials have no explicit long-range electrostatics. PET-MAD's energies favour large dipoles more than r²SCAN's do, so it probably exaggerates differences between layers. The slab's free faces can set its gap. The melt's height is fixed by an assumed volume for each oxide, which the added thickness mostly repeats.", "note": "This is one small glass. Its step scatters from glass to glass by 0.6 to 1.2 V, depending on the layer, so only the mean of many is a prediction. A state's shares are as our DFT code divides it among the atoms, and another division would give other shares.", "caution": "Some of these results are doubtful; see the notes after them.", "zero_of_the_shifts": "The blank only adds HfO₂ to HfO₂, which should shift nothing, yet its vacuum step lies 0.26 ± 0.05 V from that of the stack with no layer, for an unknown cause. So the zero of these shifts is unsure by about that much, and those from the blank were mostly more negative than the measured ones.", "threshold_shift_of_all_cells_V": {"mean": -0.916, "standard_error": 0.079, "cells": 127, "mean_from_the_stack_with_no_layer": -0.652}, "r2SCAN": {"vacuum_step_hafnia_less_silica_eV": -1.532, "slab_gap_eV": 4.199, "highest_filled_state_shares": {"O": 0.95, "Si": 0.03, "Hf": 0.0, "Nd": 0.01, "Sr": 0.01}, "lowest_empty_state_shares": {"O": 0.39, "Si": 0.0, "Hf": 0.61, "Nd": 0.0, "Sr": 0.0}, "threshold_shift_V": -0.467, "largest_force_left_eV_per_angstrom": 0.119, "dopants": {"Nd": {"effective_coordination_number": 5.83, "oxygen_bond_angstrom": 2.396, "share_of_its_oxygens_on_Si": 0.39, "share_of_its_oxygens_on_Hf": 0.52}, "Sr": {"effective_coordination_number": 5.34, "oxygen_bond_angstrom": 2.542, "share_of_its_oxygens_on_Si": 0.5, "share_of_its_oxygens_on_Hf": 0.5}}, "Si_O_Si_bridges": 45, "oxygens_on_one_Si": 7, "O_O_bonds": 0}, "HSE06_on_that_structure": {"vacuum_step_hafnia_less_silica_eV": -1.689, "slab_gap_eV": 5.253}, "structure_from_the_learned_potentials": {"cell_angstrom": [10.5, 10.5, 29.0], "elements": "O O O O Si O O Si O O O Si O O Si O O Si O O O O O O O O O O Si O Si O Si O O Si O Si O O O O Si O Si O O Si O O Si Si Si O O Si O O O O O Si Si O Si Si O Si Si Si O O O O O O O O O O O Hf Hf O Hf Hf O O O O O O O O O O O O O Hf O Hf O Hf O O O Hf O O O O Hf O O O O O Hf O Hf O Hf Hf Hf Hf Hf Hf Hf Hf O O O Hf Hf O O Hf O O O Hf O Hf Nd O O O O O Sr Nd O Nd Nd O O O Sr O Nd Nd O", "tags": "1011110101001111001100110100100110001000100101010101011100000001010010011121111122212121112221212222221212111222111122121121111121221222222211121111111111111111111", "positions_angstrom": [[1.301, 1.773, 9.935], [8.316, 8.392, 5.285], [5.511, 1.403, 13.083], [1.025, 10.463, 11.912], [1.348, 1.569, 11.581], [8.69, 4.245, 12.5], [6.318, 6.711, 5.107], [6.416, 1.122, 11.774], [1.421, 1.264, 5.361], [5.678, 0.873, 10.346], [6.534, 1.057, 5.786], [5.37, 5.598, 5.798], [5.504, 8.717, 9.911], [4.372, 5.037, 9.394], [9.004, 7.711, 10.632], [0.28, 2.62, 12.202], [9.181, 1.003, 5.427], [1.27, 0.757, 8.658], [8.32, 8.863, 14.193], [9.09, 2.019, 14.139], [0.269, 9.429, 5.561], [5.67, 9.144, 5.593], [7.988, 7.656, 11.955], [3.307, 7.408, 8.995], [2.613, 5.385, 7.402], [6.685, 4.907, 10.802], [7.86, 4.992, 7.963], [8.038, 2.604, 7.143], [5.049, 5.27, 10.852], [3.978, 0.631, 5.562], [2.709, 4.539, 6.017], [9.197, 6.316, 9.832], [3.918, 8.182, 10.322], [3.137, 3.019, 6.315], [5.168, 0.045, 7.859], [8.206, 8.943, 8.186], [1.017, 9.777, 9.389], [0.126, 0.5, 5.944], [1.202, 4.577, 5.425], [2.591, 0.856, 7.731], [2.734, 1.784, 12.356], [9.595, 8.329, 7.607], [6.825, 8.054, 5.868], [4.643, 6.842, 11.249], [2.78, 1.459, 6.23], [3.524, 9.902, 9.963], [8.992, 4.563, 5.623], [7.89, 3.838, 11.112], [10.44, 6.802, 5.633], [2.599, 3.309, 16.289], [10.389, 5.257, 6.106], [1.207, 9.18, 10.895], [3.793, 6.082, 8.242], [10.45, 8.157, 11.219], [9.029, 3.785, 9.919], [7.315, 8.921, 12.917], [3.939, 5.173, 5.13], [8.042, 10.459, 7.62], [7.034, 8.044, 7.497], [0.086, 0.824, 7.557], [4.993, 6.322, 7.199], [9.786, 8.22, 5.992], [7.77, 4.099, 6.613], [8.322, 8.884, 9.765], [9.235, 4.966, 8.832], [5.019, 10.217, 9.438], [6.305, 4.276, 5.955], [5.329, 0.082, 6.236], [9.778, 3.199, 13.357], [7.97, 1.132, 6.508], [10.423, 5.112, 7.74], [2.544, 8.312, 11.385], [4.958, 4.688, 18.049], [9.911, 3.653, 20.26], [5.792, 7.038, 23.839], [10.255, 5.024, 18.033], [7.051, 3.233, 19.657], [7.349, 10.311, 12.111], [4.685, 9.013, 18.194], [4.73, 10.285, 15.82], [8.555, 1.787, 22.077], [1.835, 8.784, 23.465], [4.421, 0.035, 22.366], [2.122, 7.249, 19.777], [9.669, 3.537, 22.366], [5.977, 5.023, 19.776], [5.833, 5.282, 21.883], [0.089, 7.337, 15.188], [7.406, 5.51, 18.485], [5.019, 6.986, 19.951], [8.234, 7.033, 23.892], [2.982, 0.035, 23.89], [3.306, 5.285, 22.078], [2.005, 0.061, 15.644], [0.542, 7.037, 23.837], [4.537, 3.529, 20.258], [5.792, 3.534, 23.841], [0.585, 8.783, 21.88], [2.983, 3.534, 23.893], [1.834, 5.284, 23.465], [8.234, 0.034, 23.89], [7.087, 8.784, 23.467], [10.43, 4.376, 14.288], [1.835, 1.782, 23.466], [10.116, 7.04, 20.19], [0.583, 5.285, 21.879], [9.914, 10.421, 20.252], [0.786, 8.772, 19.621], [4.854, 6.806, 16.541], [3.306, 1.786, 22.077], [8.557, 8.784, 22.076], [8.554, 5.286, 22.075], [6.384, 5.11, 16.553], [4.604, 0.024, 20.338], [1.811, 3.263, 19.412], [2.421, 5.443, 18.124], [8.234, 3.536, 23.893], [5.833, 1.777, 21.883], [3.625, 7.149, 18.209], [0.582, 1.776, 21.881], [3.298, 3.473, 18.085], [10.163, 9.07, 17.975], [7.086, 1.783, 23.467], [5.904, 9.001, 19.758], [3.221, 10.323, 17.199], [0.828, 5.437, 19.682], [0.562, 1.713, 19.741], [8.705, 3.783, 18.476], [4.42, 3.536, 22.37], [5.562, 1.746, 19.775], [2.983, 7.034, 23.891], [5.834, 8.782, 21.883], [1.757, 0.2, 19.017], [9.671, 0.036, 22.364], [7.086, 5.284, 23.468], [3.306, 8.785, 22.076], [0.542, 3.537, 23.835], [4.421, 7.037, 22.367], [5.793, 0.036, 23.839], [0.542, 0.035, 23.837], [9.544, 1.8, 18.383], [8.62, 10.308, 18.465], [8.149, 10.471, 16.55], [9.671, 7.035, 22.364], [1.271, 5.415, 15.962], [4.285, 1.647, 18.139], [7.736, 3.598, 16.715], [2.363, 8.431, 17.374], [5.494, 4.141, 15.061], [7.184, 6.44, 15.277], [7.036, 1.836, 15.182], [9.035, 6.402, 13.917], [5.822, 8.573, 13.485], [6.429, 8.716, 16.204], [3.561, 3.23, 13.98], [7.38, 8.622, 18.489], [7.392, 2.354, 11.406], [7.01, 0.353, 19.603], [3.676, 10.238, 13.53], [2.911, 5.457, 14.351], [4.841, 6.321, 13.805], [10.386, 9.574, 15.604], [4.559, 4.501, 12.184]]}, "structure_after_r2SCAN": {"cell_angstrom": [10.5, 10.5, 29.0], "elements": "O O O O Si O O Si O O O Si O O Si O O Si O O O O O O O O O O Si O Si O Si O O Si O Si O O O O Si O Si O O Si O O Si Si Si O O Si O O O O O Si Si O Si Si O Si Si Si O O O O O O O O O O O Hf Hf O Hf Hf O O O O O O O O O O O O O Hf O Hf O Hf O O O Hf O O O O Hf O O O O O Hf O Hf O Hf Hf Hf Hf Hf Hf Hf Hf O O O Hf Hf O O Hf O O O Hf O Hf Nd O O O O O Sr Nd O Nd Nd O O O Sr O Nd Nd O", "tags": "1011110101001111001100110100100110001000100101010101011100000001010010011121111122212121112221212222221212111222111122121121111121221222222211121111111111111111111", "positions_angstrom": [[1.306, 1.778, 9.913], [8.316, 8.392, 5.285], [5.536, 1.448, 12.956], [0.999, 10.479, 11.897], [1.385, 1.583, 11.551], [8.743, 4.294, 12.444], [6.318, 6.711, 5.107], [6.462, 1.164, 11.674], [1.421, 1.264, 5.361], [5.722, 0.927, 10.256], [6.534, 1.057, 5.786], [5.37, 5.598, 5.798], [5.529, 8.732, 9.881], [4.401, 5.027, 9.352], [9.045, 7.717, 10.563], [0.387, 2.714, 12.138], [9.181, 1.003, 5.427], [1.27, 0.757, 8.658], [8.483, 8.89, 13.956], [9.224, 2.011, 14.012], [0.269, 9.429, 5.561], [5.67, 9.144, 5.593], [7.984, 7.612, 11.831], [3.32, 7.421, 8.979], [2.613, 5.385, 7.402], [6.792, 4.975, 10.681], [7.86, 4.992, 7.963], [8.038, 2.604, 7.143], [5.152, 5.301, 10.757], [3.978, 0.631, 5.562], [2.709, 4.539, 6.017], [9.24, 6.325, 9.794], [3.943, 8.192, 10.301], [3.137, 3.019, 6.315], [5.168, 0.045, 7.859], [8.206, 8.943, 8.186], [1.044, 9.768, 9.381], [0.126, 0.5, 5.944], [1.202, 4.577, 5.425], [2.591, 0.856, 7.731], [2.793, 1.742, 12.278], [9.595, 8.329, 7.607], [6.825, 8.054, 5.868], [4.689, 6.85, 11.19], [2.78, 1.459, 6.23], [3.562, 9.928, 10.009], [8.992, 4.563, 5.623], [7.941, 3.875, 11.067], [10.44, 6.802, 5.633], [2.785, 3.292, 15.926], [10.389, 5.257, 6.106], [1.224, 9.185, 10.89], [3.793, 6.082, 8.242], [10.469, 8.146, 11.222], [9.093, 3.776, 9.897], [7.395, 8.922, 12.755], [3.939, 5.173, 5.13], [8.042, 10.459, 7.62], [7.034, 8.044, 7.497], [0.086, 0.824, 7.557], [4.993, 6.322, 7.199], [9.786, 8.22, 5.992], [7.77, 4.099, 6.613], [8.374, 8.927, 9.755], [9.235, 4.966, 8.832], [5.038, 10.232, 9.429], [6.305, 4.276, 5.955], [5.329, 0.082, 6.236], [9.851, 3.253, 13.282], [7.97, 1.132, 6.508], [10.423, 5.112, 7.74], [2.558, 8.312, 11.363], [5.22, 4.843, 17.683], [10.245, 3.649, 19.81], [6.179, 7.041, 23.381], [10.564, 5.022, 17.587], [7.393, 3.231, 19.2], [7.385, 10.338, 11.99], [5.048, 8.982, 17.767], [5.047, 10.356, 15.524], [8.942, 1.79, 21.619], [2.222, 8.787, 23.008], [4.808, 0.038, 21.908], [2.502, 7.141, 19.466], [10.056, 3.54, 21.908], [6.349, 5.021, 19.357], [6.22, 5.284, 21.425], [0.376, 7.446, 14.827], [7.752, 5.522, 18.067], [5.371, 6.998, 19.556], [8.621, 7.036, 23.434], [3.37, 0.037, 23.432], [3.693, 5.288, 21.62], [2.273, -0.044, 15.377], [0.929, 7.04, 23.38], [4.9, 3.536, 19.814], [6.179, 3.537, 23.383], [0.972, 8.786, 21.423], [3.37, 3.537, 23.436], [2.221, 5.287, 23.008], [8.621, 0.037, 23.432], [7.474, 8.786, 23.009], [10.492, 4.46, 14.177], [2.222, 1.785, 23.008], [10.48, 7.068, 19.695], [0.97, 5.288, 21.421], [10.311, 10.421, 19.786], [1.223, 8.75, 19.082], [5.103, 6.865, 16.107], [3.693, 1.789, 21.619], [8.944, 8.787, 21.619], [8.941, 5.288, 21.618], [6.685, 5.121, 16.194], [4.946, 0.037, 19.872], [2.155, 3.306, 18.997], [2.698, 5.486, 17.649], [8.62, 3.539, 23.435], [6.22, 1.779, 21.426], [3.982, 7.106, 17.9], [0.969, 1.779, 21.424], [3.595, 3.533, 17.652], [10.527, 9.118, 17.479], [7.472, 1.786, 23.01], [6.268, 9.016, 19.324], [3.536, 10.355, 16.901], [1.161, 5.442, 19.246], [0.894, 1.739, 19.292], [9.045, 3.759, 18.013], [4.807, 3.539, 21.912], [5.903, 1.757, 19.325], [3.37, 7.037, 23.433], [6.221, 8.785, 21.425], [2.147, 0.306, 18.586], [10.058, 0.038, 21.906], [7.473, 5.287, 23.01], [3.693, 8.788, 21.618], [0.93, 3.539, 23.377], [4.808, 7.039, 21.909], [6.18, 0.039, 23.381], [0.929, 0.038, 23.38], [9.886, 1.802, 17.925], [8.971, 10.289, 18.054], [8.418, 10.476, 16.181], [10.058, 7.038, 21.906], [1.475, 5.511, 15.613], [4.64, 1.729, 17.681], [7.966, 3.574, 16.332], [2.633, 8.492, 17.34], [5.672, 4.145, 14.805], [7.437, 6.452, 14.914], [7.102, 1.772, 14.973], [9.285, 6.497, 13.629], [5.935, 8.562, 13.365], [6.681, 8.726, 15.874], [3.742, 3.249, 13.744], [7.746, 8.596, 18.089], [7.443, 2.397, 11.356], [7.347, 0.363, 19.15], [3.789, 10.184, 13.338], [3.082, 5.473, 14.066], [5.057, 6.295, 13.656], [10.55, 9.672, 15.18], [4.745, 4.475, 12.058]]}, "notes_on_the_results": {"known_limit": "Where our DFT code holds a lanthanide's 4f shell in the core, it uses pslibrary's PAW files with an added f projector. That projector was set by agreement with VASP, so a repeat in VASP isn't wholly independent. "}, "run_times": ["melt and quench of 2 cells with the learned potential PET-MAD, 64 runs (163 atoms): 2,033 to 6,012 s each on 4 vCPUs (AMD EPYC, Intel Xeon).", "r²SCAN relaxation in our DFT code, 127 runs (163 atoms): 137 to 803 s each on 16 vCPUs (AMD EPYC, Intel Xeon).", "HSE06 single point in our DFT code, 4 runs (163 atoms): 498 to 912 s each on 16 vCPUs (AMD EPYC, Intel Xeon)."]}